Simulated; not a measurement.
{"formula": "CsBiSiS4", "space_group": "P2_1/c", "property": "band gap", "method": {"name": "HSE06, without phonons or spin–orbit coupling, but for the values that name the coupling", "program": "dft", "known_error": "In our tests on 56 compounds of Tl, Pb or Bi, HSE06 without spin–orbit coupling missed the measured gap by 0.5 eV on average, and was usually too wide."}, "notes": ["HSE06's band edges were sought on its k-mesh, at points where the ground state's bands lie at or near their edges, and where its own levels pointed to a narrower gap. So a place that symmetry doesn't fix is usually taken from those bands, and is only rough.", "The change that spin–orbit coupling makes to the gap is from HSE06 made self-consistent with it.", "In our tests on 16 gaps under 4 eV, HSE06 with the coupling was 0.2 eV narrower than measured on average, and it can be 1 eV narrower in an ionic crystal.", "Coordinates of k are in the reciprocal axes of the conventional cell."], "structure": {"cell": {"a": 9.348, "b": 6.856, "c": 12.892, "beta": 109.01}, "sites": [["Cs", "4e", 0.0676, 0.2492, 0.3917], ["Bi", "4e", 0.448, 0.6606, 0.6307], ["Si", "4e", 0.3244, 0.7492, 0.3482], ["S", "4e", 0.1888, 0.7436, 0.4506], ["S", "4e", 0.2844, 0.5172, 0.2341], ["S", "4e", 0.2929, 0.4887, 0.756], ["S", "4e", 0.4406, 0.2169, 0.0533]], "relaxed_in": "r²SCAN+rVV10", "starting_structure": "a measured one from the Crystallography Open Database"}, "values": {"band_gap_eV": 3.15, "gap_type": "indirect", "valence_top_at": "near k = (0.12, 0.17, −0.33)", "conduction_bottom_at": "zone-boundary point k = (0.5, 0, 0)", "least_direct_gap_eV": 3.26, "least_direct_gap_at": "zone-boundary point k = (0.5, 0, 0)", "band_gap_with_spin_orbit_eV": 2.64, "least_direct_gap_with_spin_orbit_eV": 2.72}, "ground_state": {"method": "r²SCAN+rVV10", "program": "dft", "energy_above_hull_meV_per_atom": 0, "band_gap_eV": 2.69, "band_gap_with_spin_orbit_eV": 2.2, "magnetic_order": "none"}, "run_times": {"this_property": ["HSE06 single point with band energies (28 atoms, 12 k-points, bands at 8 k-points): 48 s on 32 vCPUs (AMD EPYC).", "HSE06 single point with band energies (28 atoms, 9 k-points, bands at 3 k-points): 40 s on 16 vCPUs (AMD EPYC).", "HSE06+SOC single point with band energies (28 atoms, 9 k-points, bands at 3 k-points): 3.4 min on 32 vCPUs (AMD EPYC).", "Together these used 2.4 vCPU-hours."]}}